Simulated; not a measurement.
{"material": "amorphous SiO₂/largely crystalline HfO₂ with an oxide layer of 50% Ba and 50% P", "family": "dipole layers between amorphous silica and largely crystalline hafnia", "design": {"dopant": "P", "codopant": "Ba", "share": 50}, "added_cations_1e14_per_cm2": {"Ba": 3.63, "P": 3.63}, "method": "Learned potentials made this structure. NEP89 quenched the two films, and PET-MAD relaxed them, and then, with every mass set to 25 u, melted the middle of the stack at 5000 K, held it at 3200 K for 4.5 ps, cooled it to 1400 K in 9 ps and then to 100 K, and relaxed it. r²SCAN at 500 eV (PAW, Γ point, dipole correction) then relaxed it for up to 12 steps, towards 0.12 eV/Å. Atoms tagged 0 stayed where the potentials put them, and those tagged 2 moved as one body. The undoped stacks' and crystalline oxides' values were calculated beforehand in the DFT code, with the same PAW files. A threshold shift is the vacuum step of a blank, which is the same stack with a layer of HfO₂, less this stack's. In trials with P alone, no chain of bonds joined the silica to the hafnia in 3 of 16 cells. The shift of such a cell is that of two separate faces with the oxide between them, and not of a bonded gate stack.", "check_against_measurements": "This method missed its check: for six elements, differences between mean shifts were 0.32 V off, where 0.25 was allowed and predicting no change gives 0.44. That supports a large change's direction, and not its size. The other quantities are unchecked. No measured shift was compared for Ba. No measured shift was compared for P.", "limits": "There is no silicon channel, gate metal or fixed charge, and the layer was put at the interface by hand. The potentials have no explicit long-range electrostatics. PET-MAD's energies favour large dipoles more than r²SCAN's do, so it probably exaggerates differences between layers. The slab's free faces can set its gap. The melt's height is fixed by an assumed volume for each oxide, which the added thickness mostly repeats.", "note": "This is one small glass. Its step scatters from glass to glass by 0.6 to 1.2 V, depending on the layer, so only the mean of many is a prediction. A state's shares are as the DFT code divides it among the atoms, and another division would give other shares.", "zero_of_the_shifts": "The blank only adds HfO₂ to HfO₂, which should shift nothing, yet its vacuum step lies 0.26 ± 0.05 V from that of the stack with no layer, for an unknown cause. So the zero of these shifts is unsure by about that much, and those from the blank were mostly more negative than the measured ones.", "threshold_shift_of_all_cells_V": {"mean": -0.84, "standard_error": 0.082, "cells": 128, "mean_from_the_stack_with_no_layer": -0.575}, "r2SCAN": {"vacuum_step_hafnia_less_silica_eV": -1.105, "slab_gap_eV": 3.206, "highest_filled_state_shares": {"O": 0.95, "Si": 0.0, "Hf": 0.0, "P": 0.02, "Ba": 0.02}, "lowest_empty_state_shares": {"O": 0.39, "Si": 0.0, "Hf": 0.61, "P": 0.0, "Ba": 0.0}, "threshold_shift_V": -0.57, "largest_force_left_eV_per_angstrom": 1.243, "dopants": {"Ba": {"effective_coordination_number": 5.93, "oxygen_bond_angstrom": 2.761, "share_of_its_oxygens_on_Si": 0.15, "share_of_its_oxygens_on_Hf": 0.35}, "P": {"effective_coordination_number": 3.85, "oxygen_bond_angstrom": 1.547, "share_of_its_oxygens_on_Si": 0.12, "share_of_its_oxygens_on_Hf": 0.25}}, "Si_O_Si_bridges": 47, "oxygens_on_one_Si": 2, "O_O_bonds": 0}, "structure_from_the_learned_potentials": {"cell_angstrom": [10.5, 10.5, 30.0], "elements": "O O O Si O O O Si Si Si O O O O Si O O O O O O O O O O Si Si O O O Si Si O Si O O Si O O O Si Si Si O Si O O Si O O O O O O O O Si O Si O O Si Si O Si O Si Si O Si O O O Hf O O Hf O O Hf O O O Hf O O Hf Hf Hf O O Hf Hf O O O Hf Hf O O O O O O O Hf O Hf Hf Hf O O O O O O O Hf O O Hf O O Hf O Hf O O O Hf Hf O Hf O O O O O O O O Hf Hf O O O O P O O O Ba O O O O O O O Ba P P Ba Ba O P", "tags": "1001110110101101100000101001101011100010000010100111001000101100001101112212211111121222211122112122221221111212122211112211211111112121122221211111111111111111111111", "positions_angstrom": [[8.657, 10.384, 11.881], [8.244, 7.063, 5.091], [1.873, 1.411, 6.91], [3.428, 3.965, 11.954], [3.116, 5.529, 12.359], [2.163, 6.168, 10.095], [1.326, 9.439, 7.179], [7.02, 6.413, 10.831], [9.97, 2.744, 9.495], [7.905, 9.722, 8.386], [7.397, 2.375, 12.213], [9.821, 8.393, 6.369], [8.067, 7.647, 11.265], [2.353, 2.773, 12.424], [4.308, 3.884, 6.299], [1.694, 0.312, 11.75], [5.872, 3.206, 10.06], [9.495, 9.501, 8.716], [7.973, 9.884, 5.175], [5.726, 4.216, 5.576], [7.394, 2.097, 5.443], [3.8, 10.243, 7.404], [10.162, 1.883, 12.477], [7.485, 3.846, 7.492], [7.389, 5.934, 9.298], [7.238, 3.66, 5.879], [0.405, 1.994, 6.659], [0.861, 2.553, 10.308], [7.03, 5.009, 11.679], [1.698, 5.361, 7.646], [5.142, 8.421, 12.21], [2.68, 9.256, 8.027], [3.429, 3.91, 10.345], [2.379, 9.422, 11.211], [8.834, 1.838, 10.182], [7.784, 0.582, 7.505], [1.443, 4.853, 6.115], [3.001, 4.612, 5.605], [4.92, 3.519, 12.473], [8.394, 4.509, 5.101], [8.338, 4.94, 8.35], [3.43, 1.327, 7.3], [1.965, 6.646, 8.585], [0.536, 7.417, 8.642], [7.656, 9.259, 11.278], [4.382, 4.26, 7.903], [9.407, 4.254, 9.367], [0.031, 8.687, 7.772], [7.431, 8.528, 7.348], [2.318, 9.562, 9.59], [3.933, 9.279, 11.598], [6.392, 9.425, 12.232], [0.649, 3.451, 6.022], [0.347, 5.81, 5.312], [7.146, 9.682, 9.784], [4.195, 2.248, 6.212], [9.213, 5.822, 5.627], [9.158, 5.789, 7.254], [6.345, 3.516, 11.629], [9.852, 1.128, 5.779], [1.754, 8.025, 11.819], [1.152, 1.855, 11.752], [8.248, 0.815, 5.952], [3.086, 7.684, 7.966], [8.273, 8.459, 5.932], [10.147, 2.132, 8.055], [1.862, 6.395, 11.667], [4.436, 3.319, 9.248], [3.798, 1.894, 8.772], [8.727, 1.511, 11.753], [9.535, 4.607, 14.042], [5.568, 7.136, 11.236], [9.212, 1.04, 22.633], [5.289, 9.877, 23.334], [7.666, 5.588, 19.736], [4.015, 2.734, 24.532], [5.488, 6.197, 23.022], [10.21, 7.766, 19.223], [9.549, 7.976, 22.191], [3.793, 4.173, 20.462], [5.172, 4.214, 18.971], [9.983, 5.881, 20.987], [10.408, 10.126, 20.592], [2.908, 7.76, 24.278], [10.308, 2.48, 20.833], [1.12, 4.41, 22.839], [5.382, 2.664, 22.991], [7.842, 0.997, 24.17], [0.451, 6.406, 22.822], [7.856, 9.542, 20.532], [7.344, 0.601, 18.523], [8.849, 0.874, 19.988], [2.668, 4.413, 24.141], [3.469, 9.715, 24.727], [9.004, 3.88, 22.402], [7.275, 7.839, 18.74], [0.05, 2.608, 23.098], [3.539, 0.78, 20.461], [6.088, 8.146, 23.823], [6.937, 5.985, 24.519], [3.875, 4.317, 22.496], [6.403, 4.383, 22.615], [1.986, 6.489, 21.222], [8.802, 9.518, 24.132], [1.214, 8.355, 23.369], [0.967, 6.09, 19.524], [7.687, 2.622, 20.06], [6.188, 9.519, 19.308], [8.945, 4.18, 20.403], [8.063, 7.619, 23.693], [2.278, 4.493, 19.14], [9.211, 2.667, 24.651], [9.757, 9.349, 15.244], [1.537, 2.743, 24.704], [1.639, 6.168, 24.583], [1.192, 0.751, 23.163], [5.054, 9.587, 21.029], [8.52, 7.503, 20.352], [4.784, 6.062, 20.736], [6.811, 4.375, 14.902], [10.3, 9.847, 22.57], [3.942, 7.787, 22.62], [2.096, 0.834, 18.908], [6.074, 2.339, 18.888], [6.226, 0.054, 24.909], [5.95, 6.195, 18.851], [10.298, 4.344, 18.912], [2.474, 2.521, 20.75], [7.235, 6.997, 21.959], [3.567, 7.841, 20.554], [1.032, 2.594, 19.26], [2.225, 7.609, 18.903], [7.974, 4.311, 24.017], [4.835, 7.941, 18.978], [6.506, 0.936, 22.605], [2.467, 9.536, 20.668], [0.64, 0.895, 15.592], [6.736, 2.75, 24.5], [9.367, 6.043, 24.029], [3.892, 0.938, 22.656], [4.093, 6.025, 24.541], [1.118, 9.409, 19.018], [2.768, 1.133, 24.302], [5.007, 2.467, 20.794], [0.932, 9.382, 17.082], [4.848, 0.694, 18.892], [6.502, 3.01, 17.009], [5.949, 4.242, 16.116], [6.89, 9.177, 15.118], [0.596, 5.685, 12.384], [4.455, 4.041, 15.938], [2.872, 6.912, 15.454], [4.833, 0.077, 14.671], [10.021, 1.352, 18.503], [6.188, 5.595, 16.953], [4.713, 8.55, 16.241], [1.604, 4.432, 14.448], [0.388, 6.589, 14.743], [4.92, 8.091, 13.803], [8.292, 6.841, 15.022], [5.365, 9.212, 15.052], [0.673, 9.84, 15.576], [3.005, 1.896, 15.07], [8.406, 0.984, 15.765], [1.836, 9.306, 14.774], [0.394, 5.236, 13.997]]}, "structure_after_r2SCAN": {"cell_angstrom": [10.5, 10.5, 30.0], "elements": "O O O Si O O O Si Si Si O O O O Si O O O O O O O O O O Si Si O O O Si Si O Si O O Si O O O Si Si Si O Si O O Si O O O O O O O O Si O Si O O Si Si O Si O Si Si O Si O O O Hf O O Hf O O Hf O O O Hf O O Hf Hf Hf O O Hf Hf O O O Hf Hf O O O O O O O Hf O Hf Hf Hf O O O O O O O Hf O O Hf O O Hf O Hf O O O Hf Hf O Hf O O O O O O O O Hf Hf O O O O P O O O Ba O O O O O O O Ba P P Ba Ba O P", "tags": "1001110110101101100000101001101011100010000010100111001000101100001101112212211111121222211122112122221221111212122211112211211111112121122221211111111111111111111111", "positions_angstrom": [[8.579, 10.388, 11.869], [8.244, 7.063, 5.091], [1.873, 1.411, 6.91], [3.42, 3.936, 11.974], [3.018, 5.478, 12.385], [2.207, 6.16, 10.077], [1.326, 9.439, 7.179], [7.008, 6.394, 10.797], [9.97, 2.754, 9.484], [7.905, 9.722, 8.386], [7.375, 2.342, 12.145], [9.821, 8.393, 6.369], [8.044, 7.622, 11.216], [2.357, 2.722, 12.387], [4.308, 3.884, 6.299], [1.732, 0.296, 11.752], [5.885, 3.214, 10.018], [9.495, 9.501, 8.716], [7.973, 9.884, 5.175], [5.726, 4.216, 5.576], [7.394, 2.097, 5.443], [3.8, 10.243, 7.404], [10.192, 1.811, 12.42], [7.485, 3.846, 7.492], [7.366, 5.918, 9.27], [7.238, 3.66, 5.879], [0.405, 1.994, 6.659], [0.879, 2.555, 10.262], [7.03, 5.008, 11.669], [1.698, 5.361, 7.646], [5.091, 8.315, 12.217], [2.68, 9.256, 8.027], [3.429, 3.905, 10.354], [2.387, 9.395, 11.197], [8.852, 1.828, 10.163], [7.784, 0.582, 7.505], [1.443, 4.853, 6.115], [3.001, 4.612, 5.605], [4.94, 3.561, 12.417], [8.394, 4.509, 5.101], [8.338, 4.94, 8.35], [3.43, 1.327, 7.3], [1.965, 6.646, 8.585], [0.536, 7.417, 8.642], [7.616, 9.221, 11.301], [4.382, 4.26, 7.903], [9.41, 4.264, 9.365], [0.031, 8.687, 7.772], [7.431, 8.528, 7.348], [2.328, 9.569, 9.588], [3.942, 9.26, 11.611], [6.38, 9.277, 12.334], [0.649, 3.451, 6.022], [0.347, 5.81, 5.312], [7.131, 9.661, 9.792], [4.195, 2.248, 6.212], [9.213, 5.822, 5.627], [9.158, 5.789, 7.254], [6.345, 3.506, 11.591], [9.852, 1.128, 5.779], [1.756, 8.002, 11.773], [1.163, 1.844, 11.687], [8.248, 0.815, 5.952], [3.086, 7.684, 7.966], [8.273, 8.459, 5.932], [10.147, 2.132, 8.055], [1.828, 6.366, 11.634], [4.43, 3.321, 9.251], [3.798, 1.894, 8.772], [8.725, 1.504, 11.729], [9.239, 4.374, 13.444], [5.539, 7.087, 11.201], [7.915, -0.088, 21.977], [3.992, 8.749, 22.677], [6.38, 4.452, 19.139], [2.718, 1.606, 23.875], [4.191, 5.07, 22.365], [8.876, 6.633, 18.492], [8.251, 6.853, 21.532], [2.459, 3.058, 19.81], [3.784, 3.101, 18.252], [8.707, 4.762, 20.317], [9.069, 8.987, 19.956], [1.611, 6.632, 23.621], [9.031, 1.362, 20.182], [-0.177, 3.282, 22.182], [4.085, 1.536, 22.335], [6.545, -0.13, 23.513], [-0.846, 5.278, 22.165], [6.526, 8.414, 19.796], [6.013, -0.435, 17.935], [7.495, -0.25, 19.396], [1.371, 3.285, 23.484], [2.172, 8.587, 24.07], [7.727, 2.768, 21.763], [5.95, 6.681, 18.113], [-1.247, 1.48, 22.442], [2.248, -0.346, 19.8], [4.79, 7.018, 23.166], [5.64, 4.857, 23.862], [2.577, 3.189, 21.839], [5.106, 3.255, 21.958], [0.697, 5.358, 20.532], [7.505, 8.39, 23.475], [-0.083, 7.227, 22.712], [-0.341, 4.959, 18.836], [6.377, 1.502, 19.556], [4.858, 8.398, 18.417], [7.666, 3.054, 19.763], [6.766, 6.491, 23.036], [0.961, 3.373, 18.466], [7.914, 1.539, 23.994], [9.205, 9.072, 14.38], [0.24, 1.615, 24.047], [0.342, 5.041, 23.926], [-0.105, -0.377, 22.506], [3.719, 8.436, 20.218], [7.206, 6.402, 19.7], [3.499, 4.936, 20.108], [6.629, 3.416, 14.758], [9.002, 8.72, 21.913], [2.645, 6.659, 21.963], [0.765, -0.312, 18.368], [4.815, 1.262, 18.317], [4.929, -1.074, 24.252], [4.674, 5.03, 18.265], [8.97, 3.205, 18.227], [1.182, 1.419, 20.085], [5.937, 5.88, 21.306], [2.281, 6.712, 19.881], [-0.266, 1.457, 18.583], [0.904, 6.493, 18.219], [6.677, 3.183, 23.36], [3.462, 6.707, 18.21], [5.208, -0.192, 21.948], [1.141, 8.381, 20.037], [-0.031, 0.408, 15.576], [5.439, 1.622, 23.843], [8.07, 4.915, 23.372], [2.595, -0.19, 21.999], [2.796, 4.898, 23.884], [-0.206, 8.295, 18.431], [1.47, 0.006, 23.645], [3.711, 1.379, 20.163], [-0.054, 8.474, 16.488], [3.492, -0.307, 18.19], [5.696, 2.136, 16.681], [5.374, 3.266, 15.596], [6.6, 8.53, 15.281], [0.473, 5.722, 12.22], [4.048, 2.921, 14.948], [2.133, 6.7, 15.593], [4.772, -0.291, 14.759], [8.682, 0.201, 17.893], [5.151, 4.651, 16.365], [4.322, 8.222, 16.27], [1.222, 4.358, 14.282], [-0.242, 6.328, 14.59], [4.703, 7.852, 13.76], [7.715, 6.113, 14.809], [5.125, 8.778, 15.084], [-0.025, 9.402, 15.164], [2.425, 1.061, 14.749], [7.643, 0.56, 15.37], [1.35, 9.083, 14.553], [0.03, 5.09, 13.702]]}, "run_times": ["melt and quench of 2 cells with the learned potential PET-MAD, 64 runs (166 atoms): 2,567 to 7,205 s each on 4 vCPUs (AMD EPYC, Intel Xeon).", "r²SCAN relaxation, 128 runs (166 atoms): 124 to 1,775 s each on 16 vCPUs (AMD EPYC, Intel Xeon).", "HSE06 single point, 4 runs (166 atoms): 391 to 830 s each on 16 vCPUs (AMD EPYC)."]}